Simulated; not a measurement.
{"formula": "ZrTiAl", "space_group": "Cmcm", "property": "magnetic ordering temperature, exchange couplings and magnons", "method": {"name": "r²SCAN linear response, with a classical Monte Carlo", "program": "The DFT code and UppASD 6.0.2"}, "notes": ["The spins are turned slightly, with all the electrons free to relax, and the energy is mapped on E = −Σ J e·e over pairs of unit vectors, so a positive J favours parallel spins.", "The model leaves out anisotropy, which can hold a collinear order against a small gain.", "The Curie–Weiss temperature is much rougher than an ordering temperature, and can have the wrong sign where couplings compete.", "A coupling's neighbours are the number of such pairs that an atom of its first site has, on average."], "caution": "Some of these results are doubtful; see the notes after them.", "values": {"neel_temperature_K": null, "mean_field_temperature_K": null, "curie_weiss_temperature_K": -81, "model_keeps_the_order": false, "magnon_bandwidth_meV": null, "mean_spins_with_what_they_induce_μB": {"Ti": 0.47}, "chief_couplings": [{"pair": "Ti–Ti", "distance_Å": 2.9, "neighbours": 2, "spins": "opposed", "J_meV": 6.3}, {"pair": "Ti–Ti", "distance_Å": 2.9, "neighbours": 2, "spins": "parallel", "J_meV": -1.3}, {"pair": "Ti–Ti", "distance_Å": 3.17, "neighbours": 2, "spins": "opposed", "J_meV": -18.9}, {"pair": "Ti–Ti", "distance_Å": 5.34, "neighbours": 2, "spins": "parallel", "J_meV": -2.0}, {"pair": "Ti–Ti", "distance_Å": 5.34, "neighbours": 2, "spins": "opposed", "J_meV": 1.7}, {"pair": "Ti–Ti", "distance_Å": 5.73, "neighbours": 4, "spins": "parallel", "J_meV": 1.4}, {"pair": "Ti–Ti", "distance_Å": 6.35, "neighbours": 2, "spins": "parallel", "J_meV": 3.0}, {"pair": "Ti–Ti", "distance_Å": 7.34, "neighbours": 2, "spins": "opposed", "J_meV": -1.0}, {"pair": "Ti–Ti", "distance_Å": 7.34, "neighbours": 2, "spins": "half opposed", "J_meV": 0.5}, {"pair": "Ti–Ti", "distance_Å": 7.34, "neighbours": 2, "spins": "parallel", "J_meV": -0.3}, {"pair": "Ti–Ti", "distance_Å": 8.3, "neighbours": 2, "spins": "opposed", "J_meV": 1.0}, {"pair": "Ti–Ti", "distance_Å": 8.3, "neighbours": 2, "spins": "parallel", "J_meV": -0.4}]}, "structure": {"cell": {"a": 3.174, "b": 14.792, "c": 4.766}, "sites": [["Zr", "4c", 0, 0.0686, 0.25], ["Ti", "4c", 0, 0.7344, 0.25], ["Al", "4c", 0, 0.3874, 0.25]], "relaxed_in": "r²SCAN", "starting_structure": "a calculated one from the Alexandria database"}, "ground_state": {"method": "r²SCAN", "program": "dft", "energy_above_hull_meV_per_atom": 43, "magnetic_order": "antiferromagnetic"}, "notes_on_the_results": {"notes": ["The state that began with all its spins parallel has lost its moments, and lies 9.9 meV per spin above this order in r²SCAN, which is far less than parallel spins do in the model. So its spins don't follow the model, and none of these values can be relied on.", "In this calculation it is a metal.", "All of one atom's couplings add up to: Ti +26.9 meV. In such a sum each counts as positive where it favours this order. The model fades them out between 12 and 24 Å, and each sum is of the faded ones, though the chief couplings are given whole. Pairs that the crystal's symmetry relates have different couplings in this order, which no Heisenberg model on a rigid lattice would give. One cause may be that the order strains the cell, so that the pairs' lengths differ from those listed by up to 0.02 Å. The couplings are therefore averaged, and then add up to: Ti +50.3 meV. In the model, parallel spins lie 36 meV per spin above this order, with the structure held.", "Cooled in UppASD, the model ends in a spiral or canted state, 0.64 meV per spin below this order. That gain is 2.5% of the cooled state's energy. In that state the Ti–Ti pairs at 2.90 Å that are opposed in this order have a mean cosine of 0.00, and the Ti–Ti pairs at 2.90 Å that are parallel in this order have a mean cosine of 0.00. That is for the averaged couplings. With those that were calculated, a small turn lowers this order's energy markedly, so a canted state or another order may lie lower.", "In a classical Monte Carlo (UppASD) the cooled state orders at 77 K, against 199 K in mean field. Since that state isn't the collinear order that was calculated, neither of its temperatures is given as a value. Couplings from small turns may not hold so far from the calculated order, so they suggest only that turning some spins would lower it. In one direction its order has next to no stiffness, since its layers or chains are hardly coupled or since couplings cancel, and a lone layer or chain of such spins never quite orders. So the Monte Carlo's figure is only an estimate: the temperature at which the order spreads across the finite sample that was simulated, or across one of its layers. Whether and where the real crystal orders would depend on its anisotropy and on quantum fluctuations, which are left out.", "The response is on a k-mesh of 432 points, with a smearing of 0.1 eV.", "A metal's distant couplings converge slowly. In our test on 142 metals of up to 16 atoms, by the force theorem, a k-mesh 1.5 times as fine, with the couplings faded out by 36 Å, changed the mean-field temperature by a median 1%. It changed those stiffnesses and magnon speeds that we would give as values by a median 3%, and one in ten by over 14%, and it reversed the order's stability against small turns in 9 of the metals.", "The remaining notes are on the crystal's structure and ground state.", "Another structure of this formula, one from Alexandria in space group P6_3/mmc, lies 8 meV per atom below the crystal.", "Only some starts reach its moments, and DFT often gives such a metal moments that the real one lacks, so this one's may not be real.", "In its magnetic order, a distortion strains the crystal by up to 0.3%, which is averaged out in the structure that is given."]}, "run_times": {"this_property": ["r²SCAN single point (12 atoms, 75 k-points, spin-polarised, light settings): 5 s on 16 vCPUs (AMD EPYC).", "r²SCAN single point with exchange couplings (12 atoms, 432 k-points, spin-polarised): 29 min on 16 vCPUs (Intel Xeon).", "UppASD, classical Heisenberg Monte Carlo temperature scan with the model's ground state (4 spins and 2,072 couplings per cell, supercells of some thousands of spins): 15 min on 2 vCPUs (Intel Xeon).", "Together these used 8.2 vCPU-hours."]}}